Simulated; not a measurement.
{"formula": "Ba2Zn2As2O", "space_group": "P6_3/mmc", "property": "vacancy", "of": {"defect": "As vacancy", "charge": 0}, "method": {"name": "r²SCAN supercell, relaxed in a fixed cell", "program": "dft", "known_error": "In 25 pure metals the vacancy's energy was 0.3 eV from the measured one on average and up to 1.1 eV off, and five vacancies other than O's in compounds with a gap were 0.2 to 1.1 eV too low; no alloy or metallic compound was checked, and of magnetic compounds only two oxides, whose O vacancies were 0.3 and 0.9 eV too high."}, "notes": ["It is in a supercell of 98 atoms that repeats every 11.6 Å.", "In the compound the chemical potential of As is at most its element's, and wherever it is lower, the vacancy costs less by as much.", "This functional tends to spread electrons that may really be localised, with a distortion and a deep level, and no starting structure was made to localise a single one.", "Only the neutral defect was calculated, though in a crystal with a gap a charged one may cost less.", "The remaining notes are on the crystal's structure and ground state.", "The gap of an oxide of Zn, Cd, In or tetravalent Sn in r²SCAN is often half the real one."], "structure": {"cell": {"a": 4.395, "c": 19.473}, "sites": [["Ba", "2a", 0, 0, 0], ["Ba", "2b", 0, 0, 0.25], ["Zn", "4f", "1/3", "2/3", 0.1437], ["As", "4f", "1/3", "2/3", 0.6113], ["O", "2c", "1/3", "2/3", 0.25]], "relaxed_in": "r²SCAN", "starting_structure": "a calculated one from the Open Quantum Materials Database"}, "values": {"formation_energy_with_its_atom_put_in_its_element_eV": 3.55, "the_same_with_no_atom_moved_eV": 3.68, "element_as": "black As (space group Cmce, not its usual form)", "change_of_net_moment_muB": null}, "ground_state": {"method": "r²SCAN", "program": "dft", "energy_above_hull_meV_per_atom": 0, "magnetic_order": "none"}, "notes_on_the_results": {"notes": ["Relaxing moves the nearest atoms: 3 Zn by 0.10 Å outwards.", "It has no moment in this cell, where both spins share an odd number of electrons equally, though a lone vacancy would have at least one unpaired. A state with 0.8 μB lies 0.04 eV lower in this cell. It was set aside, since it lies higher once each has its estimated correction for band filling. That estimate is rough for such a vacancy, so its moment is unsure. The crystal's gap in r²SCAN is 0.86 eV, and the vacancy leaves 2.0 electrons in it, about 0.3 eV above the valence band (from −0.1 to 0.4 eV in this cell), and 1.0 electrons in the conduction band or near it. Electrons or holes crowd the band of so small a cell, and an estimate of that, 0.25 eV, has been taken off the energy. Even so, the vacancy's energy can lie 0.5 eV from a lone one's.", "A learned potential (PET-OMat) gave DFT its first guess, and found no other low minimum by pushing the atoms around this vacancy."]}, "run_times": {"this_property": ["The learned potential PET-OMat, relaxations of a supercell with a vacancy (97 atoms, 1 defect position): 53 s on 16 vCPUs (AMD EPYC).", "r²SCAN relaxation in a fixed cell, 3 runs (2×2×2 k-mesh): from 36 s (98 atoms, 5 steps) to 5.1 min (97 atoms, spin-polarised, 4 steps) on 16 vCPUs, summing to 6.6 min.", "r²SCAN single point, 4 runs (97 atoms): from 71 s (2×2×2 k-mesh) to 2.3 min (32 k-points) on 16 vCPUs, summing to 6.5 min.", "r²SCAN single point, 2 runs (14 atoms): 7 s (56 k-points) and 16 s (224 k-points) on 4 vCPUs (Intel Xeon).", "Together these used 3.8 vCPU-hours.", "Its runs, timed or not, include those on the perfect crystal, but not any shared ones behind its element's energy."]}}